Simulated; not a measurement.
{"formula": "ScTi2Co2", "space_group": "P4/mbm", "property": "plasma frequency and Fermi velocity", "method": {"name": "r²SCAN", "program": "The DFT code and BoltzTraP2 26.3.1", "known_error": "In our tests on 28 metals, its plasma frequencies missed the measured ones by 13% in the median and were mostly too high, most of all in the magnets Fe and FeSn, at 1.7 and 2.6 times the measured."}, "notes": ["BoltzTraP2 interpolated the bands from 575 irreducible k-points. The sums over the Fermi surface are at 300 K, without spin–orbit coupling. The plasma frequency is Drude's, unscreened. All electrons are taken to have one mean free path λ, which isn't calculated. Correlations that make electrons heavier are left out.", "These are the figures of the magnetic order that is given, and can change much with that order.", "The remaining notes are on the crystal's structure and ground state.", "r²SCAN puts the magnetic metals Cr, Fe and Co too low in energy beside many of their compounds, so one that has been made can seem unstable, most of all where that element is among its competing phases.", "r²SCAN can give a metal moments that are too large, or that the real one lacks, and can choose the wrong order."], "structure": {"cell": {"a": 7.126, "c": 2.975}, "sites": [["Sc", "2a", 0, 0, 0], ["Ti", "4h", 0.1538, 0.6538, 0.5], ["Co", "4g", 0.3639, 0.8639, 0]], "relaxed_in": "r²SCAN", "starting_structure": "a calculated one from the Alexandria database"}, "values": {"plasma_frequency_eV": 2.43, "rms_fermi_velocity_1e5_m_per_s": 2.01, "resistivity_times_mean_free_path_1e-16_ohm_m2": 17.9, "lowest_plasma_frequency_eV": 2.03, "highest_plasma_frequency_eV": 3.09, "resistivity_times_mean_free_path_along_best_axis_1e-16_ohm_m2": 11.1, "resistivity_times_mean_free_path_along_worst_axis_1e-16_ohm_m2": 25.9}, "ground_state": {"method": "r²SCAN", "program": "dft", "energy_above_hull_meV_per_atom": 192, "magnetic_order": "antiferromagnetic"}, "notes_on_the_results": {"notes": ["The plasma frequency is 2.03 eV in the ab plane and 3.09 along c, with a root mean square of 2.43. On their own k-mesh, these sums have 0.85 states per eV and atom at the Fermi level.", "The resistivity times λ is 25.9 × 10⁻¹⁶ Ω m² in the ab plane and 11.1 along c, with a harmonic mean of 17.9."]}, "run_times": {"this_property": ["r²SCAN single point with band energies, 5 runs (10 atoms, 550 k-points, spin-polarised): from 35 s (bands at 575 k-points) to 57 s (bands at 99 k-points) on 16 vCPUs (Intel Xeon), summing to 3.5 min.", "BoltzTraP2, band interpolation and Boltzmann transport, 3 runs (10 atoms, 14 bands): from 6 s (99 irreducible k-points) to 7 s (575 irreducible k-points) on 4 vCPUs (Intel Xeon), summing to 19 s.", "Together these used 58 vCPU-minutes."]}}